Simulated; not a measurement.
{"formula": "Ca2MnGeO6", "space_group": "P2_1/c", "property": "Bader charges", "method": {"name": "r²SCAN+U (U = 1.7 eV on Mn), with Bader's analysis of the density", "program": "our DFT code", "known_error": "In our tests on over 100 crystals, our DFT code's and VASP's mean charges of an element differed by 0.01 e in the median, and by about 0.3 e at most, in perchlorates, where our DFT code's match a calculation with all the electrons."}, "notes": ["A Bader charge is not an oxidation state: in a salt it's usually smaller, and in an alloy it also counts how the atoms share the space.", "Our own script averages the atoms' charges, and gives any maximum of the density on a bond between two like atoms of a non-metal or metalloid to those atoms.", "The remaining notes are on the crystal's structure and ground state.", "In our tests on oxides, the gap in r²SCAN with a U missed measured ones by 0.5 eV on average, and was about as often too wide as too narrow.", "r²SCAN+U can choose the wrong magnetic order, or give one to a crystal that really has none."], "values": {"mean_charges_e": {"Ca": 1.6, "Mn": 2.03, "Ge": 2.55, "O": -1.3}, "mean_basin_volumes_Å3": {"Ca": 10.8, "Mn": 6.6, "Ge": 6.0, "O": 11.6}}, "structure": {"cell": {"a": 5.261, "b": 5.289, "c": 9.114, "beta": 125.23}, "sites": [["Ca", "4e", 0.2428, 0.0369, 0.75], ["Mn", "2a", 0, 0, 0], ["Ge", "2d", 0.5, 0, 0.5], ["O", "4e", 0.1775, 0.2125, 0.4638], ["O", "4e", 0.2518, 0.7146, 0.4635], ["O", "4e", 0.3209, 0.0124, 0.251]], "relaxed_in": "r²SCAN+U (U = 1.7 eV on Mn)", "starting_structure": "a calculated one from the Alexandria database"}, "ground_state": {"method": "r²SCAN+U", "program": "our DFT code", "energy_above_hull_meV_per_atom": 50, "magnetic_order": "ferromagnetic"}, "run_times": {"this_property": ["Our DFT code, r²SCAN+U single point with Bader charges (20 atoms, 192 k-points, spin-polarised): 37 s on 16 vCPUs (AMD EPYC)."]}}